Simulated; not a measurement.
{"formula": "TlHgAlF6", "space_group": "Imma", "property": "effective masses", "method": {"name": "r²SCAN without spin–orbit coupling or phonons, as the bare bands' conductivity masses, averaged over each edge's carriers at 300 K", "program": "The DFT code and BoltzTraP2 26.3.1", "known_error": "We have no test on bands as narrow as its holes', whose masses depend strongly on the functional, and whose real carriers often hop as small polarons, while in our tests the electrons' masses of 12 semiconductors were 8% off HSE06's."}, "notes": ["A carrier's mass is the harmonic mean over directions.", "The distance to the next band is the least at one k-point, among the states within 0.1 eV of the edge.", "Spin–orbit coupling on its heavy atoms can change the masses markedly.", "Coordinates of k are in the reciprocal axes of the conventional cell.", "The remaining notes are on the crystal's structure and ground state.", "Without spin–orbit coupling, the gap in r²SCAN of a halide of Tl or Pb is typically about 10% too narrow."], "structure": {"cell": {"a": 7.166, "b": 7.511, "c": 9.994}, "sites": [["Tl", "4e", 0, 0.25, 0.5924], ["Hg", "4a", 0, 0, 0], ["Al", "4c", 0.25, 0.25, 0.25], ["F", "4e", 0, 0.25, 0.2149], ["F", "4e", 0, 0.25, 0.8866], ["F", "16j", 0.2225, 0.0818, 0.376]], "relaxed_in": "r²SCAN", "starting_structure": "a calculated one from the Alexandria database"}, "values": {"electron_mass_mₑ": 1.7, "electron_masses_by_direction_mₑ": {"along b": 0.83, "along a": 2.3, "along c": 6.2}, "electron_density_of_states_mass_mₑ": 3.0, "effective_density_of_conduction_states_at_300_K_per_cm3": 1.3e+20, "conduction_bottom_at": "zone-boundary point k = (0.5, 0, 0.5)", "distance_to_the_next_conduction_band_eV": 1.58, "hole_mass_mₑ": 4.6, "hole_masses_by_direction_mₑ": {"along b": 2.5, "along a": 7.0, "along c": 9.3}, "hole_density_of_states_mass_mₑ": 6.8, "effective_density_of_valence_states_at_300_K_per_cm3": 4.5e+20, "valence_top_at": "near k = (0, 0.46, 0)", "distance_to_the_next_valence_band_eV": 0.05}, "ground_state": {"method": "r²SCAN", "program": "dft", "energy_above_hull_meV_per_atom": 4, "magnetic_order": "none"}, "run_times": {"this_property": ["r²SCAN single point with band energies (18 atoms, 45 k-points, bands at 38 k-points): 12 s on 4 vCPUs (AMD EPYC).", "r²SCAN single point with band energies, 4 runs (18 atoms, 45 k-points): from 10 s (bands at 246 k-points) to 26 s (bands at 320 k-points) on 16 vCPUs (AMD EPYC), summing to 64 s.", "BoltzTraP2, band interpolation and Boltzmann transport (18 atoms, 4 bands, 500 irreducible k-points): 4 s on 4 vCPUs (AMD EPYC).", "Together these used 18 vCPU-minutes."]}}